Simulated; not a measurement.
{"step": "Al(CH3)3Cl* + Ti(CH3)Cl2* → Ti(CH3)2Cl2* + Al(CH3)2Cl*", "face": "γ-TiAl(110)", "about": "Part of a network of reactions for the thermal atomic layer deposition of TiAl on itself. The slab was cut from the crystal at rev-vdW-DF2's lattice (a = 2.808, c = 4.064 Å), and is 8.4 Å thick, with its lowest 57% of atoms held and Al outermost. Its indices are those of the usual four-atom cell, whose a is √2 times that one. In rev-vdW-DF2 it had the lowest surface energy, by only 1 to 3%, of 8 endings of 5 low-index faces that aren't polar, each in its smallest cell, at chemical potentials midway between those of the film's equilibria with its two neighbouring solids. In rev-vdW-DF2's tests of this slab with Cl, CO and an adatom, a finer k-mesh than the energies' moved an energy of adsorption by up to 0.02 eV (1.3%), a wider cell (where the site was the same) by 0.02 eV (1.4%), and more held layers by 0.09 eV (6.0%), where the percentages are of those energies' mean size. The film is taken to be this form of the crystal, though it may grow in another, or be amorphous. The clean slab has no moment in rev-vdW-DF2, but r²SCAN+rVV10 has a magnetic state that is 5 meV an atom lower, which isn't used.", "method": "Plane-wave PAW DFT in our DFT code. rev-vdW-DF2 made the structures and vibrations, from starts that learned potentials proposed, and r²SCAN+rVV10, optB88-vdW and RPBE are single points on those structures. optB88-vdW is close kin to rev-vdW-DF2, so their agreement shows little, and RPBE has no dispersion, so it binds large fragments too weakly. A star marks what is adsorbed. Each fragment is alone in its cell on a clean face, where a film that grows is crowded and rough. Energies are electronic, with no zero-point energy unless they say so. The slab is Al48Ti36, with its lowest 48 atoms held, in a cell of 1.37 nm² by 27.5 Å, with a dipole correction. Its k-mesh is 2×2 shifted for structures and 3×3 for energies, which are extrapolated from a Gaussian smearing of 0.2 eV. Each energy had a search for lower electronic states. rev-vdW-DF2's also tested for a magnet, and the other methods have spin only where it found one. Wavenumbers are with the slab held still, so by the reduced mass the stretch of a bond to one of its atoms is too low, by up to about half where that atom is much the lighter. Reactants and products are each at their lowest found, and apart, from runs that aren't among those timed here. For a metal complex that any cycle doses, a whole silane, H2, O2, O3 and N2O, that is only among the forms in which it lands from the gas. Atoms count as bonded within 1.22 times the sum of their covalent radii plus 0.1 Å, and hollows of different stacking aren't told apart.", "search": "The learned potential PET-MAD began 18 scans and 40 guesses with the bonds half made, and refined the lowest, which it also tried at 24 other places. Another learned potential climbed from 32 copies of the lowest tops. DFT tried 2 of the lowest paths, and a lower one may exist. Moves between sites and conformers are taken to be faster than the step. One calculator jumped between all these structures, which is the likely cause of any warning on its trajectory's energy.", "known_errors": ["Against 15 barriers of small molecules on Ru, Rh, Ir and NiAl, derived from measurements (three are those of functionals that match molecular beams, one of them RPBE), the mean absolute error was 0.41 eV (46% of the mean size) in rev-vdW-DF2, 0.50 (55%) in r²SCAN+rVV10, 0.35 (39%) in optB88-vdW and 0.16 (18%) in RPBE. On average rev-vdW-DF2 put the 7 from the gas 0.56 eV (77%) too low, the 5 splittings on the surface 0.29 eV (31%) too low and the 3 recombinations 0.28 eV (22%) too high. In rev-vdW-DF2, 29 differences between them of over 0.2 eV (0.87 on average) were 58% off, and 86% had the right sign. So rev-vdW-DF2 missed our pass mark (0.2 eV and 25%, with differences under 50% off and 85% right in sign). RPBE met it. Trends between faces are barely tested. No measured case had a halogen, a precursor or a large ligand, or was on Mo or a silicide.", "In all 26 whole reactions that were checked against tabulated enthalpies (of metal halides, carbonyls and RuO₄), all four methods put the way from the gaseous precursor to the film too far uphill, by a mean 1.6 to 1.9 eV a molecule (47% to 57% of the mean size). Their spread doesn't show this error, and how it's shared among the steps is unknown.", "A random 162 steps were searched again on PET-MAD alone, about three times as hard and from another seed. In rev-vdW-DF2 its top was over 0.1 eV lower (about 14% of a typical barrier) in 24, and that much higher in 11. Only 10 of the lower ones were converged saddles that lead to the products, and those were at most 0.5 eV lower.", "As a test of the program alone, VASP made r²SCAN+rVV10 single points on the same structures for 1099 steps of smaller fragments without spin. Its barriers differed from our DFT code's by a mean 0.004 eV (0.6% of their mean size), and by at most 0.03."], "outcome": "The top is a saddle that was converged on DFT's forces, with a negative curvature along its mode. DFT relaxations from its two sides gave the structures before and after it. Those could stop at 0.05 eV/Å, so either may be a shelf and no true minimum. It's the highest point of a path of several stages, not all of which DFT followed.", "reaction_energy_eV": {"rev-vdW-DF2": -0.87, "r²SCAN+rVV10": -1.04, "optB88-vdW": -0.76, "RPBE": -0.44, "range": "0.60 eV, 77% of their mean size (0.28 eV without RPBE)", "signs": "agree"}, "in_rev-vdW-DF2": {"apart": {"Al(CH3)3Cl*": "C to 1 Al; Cl to 1 Al", "Ti(CH3)Cl2*": "Ti to 4 Al and 1 Ti; C to 1 Al; Cl to 1 Al (×2)", "Al(CH3)2Cl*": "Al to 4 Al and 1 Ti; C to 1 Al; Cl to 1 Al", "Ti(CH3)2Cl2*": "Ti to 4 Al and 1 Ti; C to 1 Al (×2); Cl to 1 Al (×2)"}, "along_the_path": {"before": {"eV_against_the_top_on_the_structures_mesh": -0.02, "parting_Al1–C10_Å": 2.31, "forming_C10–Ti15_Å": 3.65, "bonded": "C to 1 Al (×2); Cl to 1 Al (×3); Ti to 4 Al and 1 Ti"}, "top": {"eV_against_the_top_on_the_structures_mesh": 0.0, "parting_Al1–C10_Å": 2.49, "forming_C10–Ti15_Å": 3.18, "bonded": "C to 1 Al (×2); Cl to 1 Al (×3); Ti to 4 Al and 1 Ti"}, "after": {"eV_against_the_top_on_the_structures_mesh": -0.31, "parting_Al1–C10_Å": 2.4, "forming_C10–Ti15_Å": 2.33, "bonded": "C to 1 Al (×2); Cl to 1 Al (×3); Ti to 4 Al and 1 Ti"}}, "at_the_top": {"bonds_to_the_slab_Å": {"C10–Al(s)": [2.12], "Cl14–Al(s)": [2.67], "Ti15–Ti(s)": [2.65], "Ti15–Al(s)": [2.76, 2.85, 2.91, 2.91], "C16–Al(s)": [2.27], "Cl20–Al(s)": [2.35], "Cl21–Al(s)": [2.4]}, "own_bonds_Å": {"Al1–C2": 1.96, "Al1–C6": 1.95, "Al1–C10": 2.49, "Al1–Cl14": 2.26, "Ti15–C16": 2.21, "Ti15–Cl20": 2.45, "Ti15–Cl21": 2.43}, "bader_charge_e": -1.93, "bader_charges_e": {"Al1": 2.27, "C2": -0.73, "C6": -0.72, "C10": -0.76, "Cl14": -0.87, "Ti15": 1.08, "C16": -0.69, "Cl20": -0.77, "Cl21": -0.77}, "work_function_eV": {"clean": 4.29, "with_it": 4.27}, "d_band_centre_of_the_bonded_atoms_when_clean_eV": 1.13, "largest_move_of_a_slab_atom_Å": 0.21, "wavenumbers_cm-1": "42i 37 42 65 71 78 90 92 95 113 121 128 134 140 147 157 158 173 176 183 191 213 232 238 271 307 323 395 416 531 559 590 624 633 670 681 701 708 803 953 1182 1188 1190 1348 1364 1371 1385 1391 1395 1403 1406 2770 2853 2910 2932 2938 2976 2988 2995 2999 3002 3009 3048", "structure_Å": "Al1 0.00 0.00 3.76; C2 -1.15 1.58 3.79; H3 -1.42 1.94 2.78; H4 -0.66 2.42 4.31; H5 -2.10 1.37 4.31; C6 1.08 -0.72 5.22; H7 1.76 -1.51 4.87; H8 0.45 -1.14 6.01; H9 1.70 0.07 5.68; C10 1.83 0.72 2.24; H11 1.35 -0.26 2.06; H12 1.13 1.56 2.41; H13 2.59 0.65 3.02; Cl14 -1.02 -1.71 2.70; Ti15 4.43 2.38 1.46; C16 5.63 0.70 2.26; H17 5.32 1.30 3.16; H18 6.67 0.42 2.52; H19 5.03 -0.22 2.24; Cl20 6.12 3.87 2.42; Cl21 2.74 3.79 2.48; Al(s) 2.24 0.95 0.17; Al(s) -1.64 -1.80 0.11; Ti(s) 4.34 2.39 -1.19; Al(s) 6.41 0.96 0.15; Al(s) 6.50 3.78 0.09; Al(s) 2.29 3.81 0.11"}}, "doubts": ["Some of these results are doubtful; see the notes after them."], "notes_on_the_results": {"doubts": ["Ti(CH3)Cl2* has a moment, but r²SCAN+rVV10 would make the whole slab a magnet. So that method ran without spin, and its energy includes rev-vdW-DF2's change with spin, of -0.01 eV.", "Ti(CH3)Cl2* has a moment in RPBE that differs from rev-vdW-DF2's by over 2 μB, so that energy may include the slab's own magnetism."]}, "run_times": ["a search for a fragment's poses with the learned potential PET-MAD (98 atoms): 572 s on 16 vCPUs (AMD EPYC).", "a search for a step's saddles with the learned potential PET-MAD (105 atoms): 3,157 s on 16 vCPUs (Intel Xeon).", "rev-vdW-DF2 search for a saddle and its ends in our DFT code, with the learned potential PET-MAD choosing the steps (105 atoms): 3,007 s on 16 vCPUs (AMD EPYC).", "rev-vdW-DF2 relaxation of a slab in our DFT code (84 atoms): 24 s on 16 vCPUs (AMD EPYC).", "rev-vdW-DF2 single point on a slab in our DFT code, with a search for lower electronic states, 3 runs (84 to 105 atoms): 22 to 1,011 s each on 16 vCPUs (AMD EPYC, Intel Xeon).", "r²SCAN+rVV10 single point on a slab in our DFT code, with a search for lower electronic states, 2 runs (84 to 105 atoms): 122 to 175 s each on 16 vCPUs (AMD EPYC).", "optB88-vdW single point on a slab in our DFT code, with a search for lower electronic states, 2 runs (84 to 105 atoms): 37 to 194 s each on 16 vCPUs (AMD EPYC, Intel Xeon).", "RPBE single point on a slab in our DFT code, with a search for lower electronic states, 2 runs (84 to 105 atoms): 27 to 71 s each on 16 vCPUs (AMD EPYC, Intel Xeon).", "searches for saddles and their ends with a learned potential, and not DFT (105 atoms): 35 s on one shared H100.", "rev-vdW-DF2 force constants of an adsorbate by finite differences in our DFT code, 4 runs (105 atoms): 696 to 1,139 s each on 16 vCPUs (AMD EPYC, Intel Xeon)."]}